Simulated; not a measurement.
{"formula": "MgZnPdF6", "space_group": "P-31c", "property": "vacancy", "of": {"defect": "Mg vacancy", "charge": 0}, "method": {"name": "r²SCAN supercell, relaxed in a fixed cell", "program": "dft", "known_error": "In 25 pure metals the vacancy's energy was 0.3 eV from the measured one on average and up to 1.1 eV off, and five vacancies other than O's in compounds with a gap were 0.2 to 1.1 eV too low; no alloy or metallic compound was checked, and of magnetic compounds only two oxides, whose O vacancies were 0.3 and 0.9 eV too high."}, "notes": ["It is in an antiferromagnetic supercell of 72 atoms that repeats every 10.4 Å.", "In the compound the chemical potential of Mg is at most its element's, and wherever it is lower, the vacancy costs less by as much.", "Only the neutral defect was calculated, though in a crystal with a gap a charged one may cost less.", "The remaining notes are on the crystal's structure and ground state.", "r²SCAN can choose the wrong magnetic order, or give one to a crystal that really has none."], "caution": "Some of these results are doubtful; see the notes after them.", "values": {"formation_energy_with_its_atom_put_in_its_element_eV": 9.72, "the_same_with_no_atom_moved_eV": 11.67, "element_as": "hcp Mg (space group P6_3/mmc)", "change_of_net_moment_muB": 2.0}, "structure": {"cell": {"a": 5.219, "c": 9.154}, "sites": [["Mg", "2c", "1/3", "2/3", 0.25], ["Zn", "2d", "2/3", "1/3", 0.25], ["Pd", "2b", 0, 0, 0], ["F", "12i", 0.0061, 0.3524, 0.1341]], "relaxed_in": "r²SCAN", "starting_structure": "a calculated one from the Alexandria database"}, "ground_state": {"method": "r²SCAN", "program": "dft", "energy_above_hull_meV_per_atom": 30, "magnetic_order": "antiferromagnetic"}, "notes_on_the_results": {"notes": ["Relaxing moves the nearest atoms: 6 F by 0.09 to 0.27 Å outwards.", "The crystal's gap in r²SCAN is 2.48 eV, and the vacancy leaves 4.0 electrons in it, about 0.5 eV above the valence band, and 2.0 empty states in it, about 1.0 eV above the valence band, and 4.0 empty states in it, about 1.5 eV above the valence band. Further filled levels lie up to about 0.2 eV above the valence band.", "Many real oxides, nitrides and halides trap a hole on one or two anions beside a cation's vacancy, and a functional without exact exchange tends to spread it. So such a vacancy's empty levels may lie much deeper in the gap, and nothing here shows that it is a shallow acceptor.", "One Zn lies 6.9 Å away, about as far as the supercell reaches, yet its bond to one F, which is 5.9 Å from the defect, goes from 2.02 to 2.16 Å. So the distortion may be that of the defect and its copies together, and a lone one's may differ. A learned potential (PET-OMat) gave DFT its first guess, and found no other low minimum by pushing the atoms around this vacancy. Four further starting structures for DFT had a new bond between two of the vacancy's anions. Those gave no clearly lower form. Also relaxed: the same site from the undistorted crystal, 0.03 eV higher (its largest move is F's 0.34 Å and its highest filled level lies about 0.6 eV above the valence band).", "The remaining notes are on the crystal's structure and ground state.", "Without a U, the gap in r²SCAN of a compound with moments on an open d shell can be several times too narrow."]}, "run_times": {"this_property": ["The learned potential PET-OMat, relaxations of a supercell with a vacancy (71 atoms, 1 defect position): 31 s on 16 vCPUs (Intel Xeon).", "r²SCAN relaxation in a fixed cell, 7 runs (9 k-points, spin-polarised): from 56 s (72 atoms, 5 steps) to 3.4 min (71 atoms, 19 steps) on 16 vCPUs (AMD EPYC), summing to 18 min.", "r²SCAN single point, 4 runs (spin-polarised): from 14 s (18 atoms, 108 k-points) to 83 s (71 atoms, 3×3×3 k-mesh) on 16 vCPUs (AMD EPYC), summing to 3.3 min.", "r²SCAN single point (18 atoms, 36 k-points, spin-polarised): 11 s on 4 vCPUs (AMD EPYC).", "Together these used 5.7 vCPU-hours.", "Its runs, timed or not, include those on the perfect crystal, but not any shared ones behind its element's energy."]}}